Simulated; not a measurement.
{"material": "amorphous Sr₀.₆B₀.₄O₀.₇₃N₀.₃₁ on GaSb", "family": "amorphous insulators on silicon, germanium and other cubic channels", "design": {"channel": "GaSb", "host": "Sr", "guest": "B", "share": 0.4, "nitrogen": 0.3}, "what": "one cell of amorphous Sr₀.₆B₀.₄O₀.₇₃N₀.₃₁", "formula": "Sr34B23N17O43", "method": "Quenched from the melt with the learned potential PET-MAD, which also gave the vibrations, and relaxed with its cell in r²SCAN (our DFT code). The gap with vibrations is from one snapshot, so its difference from the gap at rest is noisy. A gap is at Γ. It passes over one filled level for every 20 anions, and up to as many empty ones that are spread over fewer than ten atoms. The optical permittivity is from r²SCAN in VASP.", "check_against_measurements": {"summary": "This method failed its check, against internal photoemission from one group on 12 channels and photoemission from seven groups on silicon. Between channels, a change in the insulator's conduction edge over the channel's valence edge was 0.68 eV off (root mean square), where 0.5 was allowed and predicting no change gives 0.70. A change of insulator was 0.69 eV off for electrons, against 0.64, and 0.87 for holes, against 0.92. Without silica, both were about twice as far off as predicting no change. Against internal photoemission, the conduction edges of insulators other than silica lay 0.5 eV too low on silicon, on average, and 0.5 eV too high on germanium. Barriers for holes were 0.7 eV too high on average, and Al₂O₃'s and HfO₂'s on silicon 0.9 to 2.3 eV too high. Nine of the alloy channels weren't compared, SiGe among them. The channel's gap, which the barrier for electrons subtracts, is unchecked, as are the density, the permittivity and the bonds.", "properties": {}}, "caveats": ["By our own rule, a cell is partly crystallised if its cations' strongest Bragg peak is over half a perfect crystal's. Glassy ones have 0.15 to 0.4 of it, and some lie between.", "The hybrid's gaps of these glasses can miss those of real films by about 2 eV either way. Silica's is 9.9 eV against a measured 8.9 (Afanas'ev and Stesmans, 2000)."], "quench_ps": 13.8, "partly_crystallised": false, "density_g_cm3": 3.638, "optical_permittivity_zz": 3.131, "gap_ev": {"r2scan": 3.003, "hse06": 3.822, "dielectric_dependent_pbe0": 5.086, "dielectric_dependent_pbe0_with_vibrations": 5.015}, "cations": {"B": {"anions_around": 2.522, "median_bond_angstrom": 1.37}, "Sr": {"anions_around": 6.059, "median_bond_angstrom": 2.58}}, "largest_force_left_ev_angstrom": 0.194, "structure_from_learned_potential": {"lattice_angstrom": [[12.601, 0.0, 0.0], [0.0, 12.601, 0.0], [0.0, 0.0, 12.601]], "sites_fractional": [["B", 0.0215, 0.6436, 0.3679], ["O", 0.4137, 0.9402, 0.3267], ["B", 0.2708, 0.1687, 0.7868], ["O", 0.658, 0.3001, 0.571], ["O", 0.9594, 0.3503, 0.1265], ["N", 0.5412, 0.9308, 0.4739], ["O", 0.2116, 0.1367, 0.8643], ["B", 0.5234, 0.7644, 0.009], ["Sr", 0.256, 0.0542, 0.3204], ["B", 0.5989, 0.5952, 0.416], ["O", 0.6693, 0.7404, 0.7369], ["Sr", 0.7942, 0.6115, 0.639], ["N", 0.2628, 0.9825, 0.1239], ["N", 0.5588, 0.1978, 0.2255], ["Sr", 0.5747, 0.5954, 0.8339], ["O", 0.3522, 0.3669, 0.9771], ["O", 0.9004, 0.7728, 0.6702], ["O", 0.5171, 0.4418, 0.737], ["O", 0.6028, 0.9583, 0.656], ["O", 0.3156, 0.5513, 0.6261], ["O", 0.9774, 0.5525, 0.3238], ["O", 0.5279, 0.0795, 0.9555], ["O", 0.0612, 0.4482, 0.9967], ["N", 0.4428, 0.3081, 0.3467], ["O", 0.1175, 0.6489, 0.4186], ["B", 0.6605, 0.1485, 0.2386], ["Sr", 0.51, 0.4396, 0.553], ["O", 0.7146, 0.7577, 0.23], ["B", 0.4262, 0.4167, 0.0281], ["B", 0.034, 0.3551, 0.0446], ["Sr", 0.5524, 0.764, 0.593], ["Sr", 0.8613, 0.2417, 0.5615], ["Sr", 0.5678, 0.9016, 0.8501], ["O", 0.1585, 0.9008, 0.3823], ["Sr", 0.533, 0.7915, 0.2879], ["O", 0.9185, 0.7864, 0.0507], ["Sr", 0.7986, 0.9387, 0.673], ["Sr", 0.7615, 0.8985, 0.1246], ["Sr", 0.0346, 0.2553, 0.8196], ["O", 0.0153, 0.7734, 0.8211], ["Sr", 0.3907, 0.5128, 0.26], ["B", 0.6162, 0.979, 0.5462], ["B", 0.5833, 0.1653, 0.955], ["O", 0.9151, 0.9844, 0.2122], ["Sr", 0.278, 0.7598, 0.4169], ["O", 0.7018, 0.0398, 0.5166], ["N", 0.3049, 0.6232, 0.8072], ["N", 0.4989, 0.4668, 0.0836], ["Sr", 0.4732, 0.0241, 0.1483], ["N", 0.3268, 0.2042, 0.707], ["B", 0.3244, 0.637, 0.6898], ["N", 0.7632, 0.9594, 0.8782], ["O", 0.8738, 0.5819, 0.9339], ["B", 0.9969, 0.742, 0.7182], ["B", 0.3508, 0.8262, 0.7113], ["Sr", 0.6394, 0.6146, 0.1295], ["Sr", 0.8406, 0.0519, 0.3638], ["B", 0.4544, 0.2339, 0.2567], ["B", 0.0121, 0.048, 0.6179], ["N", 0.2752, 0.3776, 0.4553], ["O", 0.7449, 0.5077, 0.8138], ["Sr", 0.6559, 0.3493, 0.1361], ["B", 0.9075, 0.4203, 0.6944], ["B", 0.1754, 0.9891, 0.0684], ["O", 0.9276, 0.5026, 0.7722], ["O", 0.9152, 0.4454, 0.5903], ["Sr", 0.1299, 0.5166, 0.5654], ["O", 0.9594, 0.7368, 0.3639], ["N", 0.3525, 0.9124, 0.7689], ["O", 0.0182, 0.1535, 0.6475], ["N", 0.356, 0.7401, 0.6457], ["N", 0.9817, 0.2231, 0.394], ["O", 0.0674, 0.6813, 0.6626], ["N", 0.113, 0.7197, 0.0482], ["O", 0.0804, 0.9735, 0.6581], ["O", 0.0897, 0.9999, 0.0141], ["Sr", 0.5866, 0.1913, 0.4393], ["Sr", 0.1485, 0.9315, 0.8285], ["N", 0.5069, 0.836, 0.0906], ["Sr", 0.251, 0.2086, 0.054], ["Sr", 0.0474, 0.8587, 0.2335], ["Sr", 0.9605, 0.1356, 0.1024], ["O", 0.6738, 0.041, 0.2256], ["O", 0.1132, 0.1732, 0.2424], ["Sr", 0.0416, 0.8351, 0.5188], ["Sr", 0.9465, 0.5516, 0.112], ["O", 0.8717, 0.326, 0.7332], ["O", 0.4134, 0.0785, 0.456], ["O", 0.6266, 0.7358, 0.9694], ["O", 0.3511, 0.6952, 0.2628], ["O", 0.6361, 0.2483, 0.9511], ["Sr", 0.0947, 0.5917, 0.8674], ["O", 0.9302, 0.0155, 0.5496], ["Sr", 0.8875, 0.3751, 0.298], ["Sr", 0.817, 0.762, 0.8794], ["B", 0.3667, 0.6738, 0.8782], ["B", 0.0168, 0.7574, 0.0392], ["O", 0.0764, 0.2604, 0.0091], ["N", 0.5584, 0.5853, 0.3205], ["Sr", 0.794, 0.6385, 0.339], ["N", 0.6484, 0.6071, 0.5097], ["B", 0.846, 0.526, 0.8479], ["O", 0.367, 0.1932, 0.2045], ["B", 0.8255, 0.0411, 0.8979], ["B", 0.4571, 0.9836, 0.4176], ["Sr", 0.6685, 0.3325, 0.7598], ["B", 0.3515, 0.3351, 0.3997], ["N", 0.4354, 0.7133, 0.9448], ["O", 0.1409, 0.3777, 0.7077], ["O", 0.7729, 0.4953, 0.195], ["O", 0.7475, 0.212, 0.273], ["B", 0.05, 0.2, 0.3188], ["Sr", 0.3266, 0.4084, 0.7729], ["O", 0.888, 0.1192, 0.9157], ["Sr", 0.3089, 0.7767, 0.1021], ["Sr", 0.1762, 0.2499, 0.5757], ["Sr", 0.4215, 0.0477, 0.6445]]}, "structure_after_r2scan": {"lattice_angstrom": [[11.48, -0.516, -0.028], [-0.516, 12.424, -0.169], [-0.028, -0.169, 13.322]], "sites_fractional": [["B", 0.0098, 0.6134, 0.4012], ["O", 0.396, 0.9113, 0.3127], ["B", 0.306, 0.1751, 0.7691], ["O", 0.6198, 0.3162, 0.5551], ["O", 0.0152, 0.3558, 0.1326], ["N", 0.5257, 0.9487, 0.463], ["O", 0.2303, 0.1553, 0.8393], ["B", 0.5427, 0.7842, 0.0219], ["Sr", 0.1941, 0.0045, 0.3135], ["B", 0.559, 0.6347, 0.4336], ["O", 0.6389, 0.7732, 0.7447], ["Sr", 0.808, 0.626, 0.6229], ["N", 0.2549, 0.0081, 0.1249], ["N", 0.5907, 0.2051, 0.2528], ["Sr", 0.5723, 0.6031, 0.8402], ["O", 0.3906, 0.3673, 0.9469], ["O", 0.9236, 0.8063, 0.6837], ["O", 0.5078, 0.4514, 0.7392], ["O", 0.5895, 0.9827, 0.6364], ["O", 0.2944, 0.5469, 0.6453], ["O", 0.9798, 0.5785, 0.3031], ["O", 0.4884, 0.0752, 0.9612], ["O", 0.1202, 0.4419, 0.9948], ["N", 0.4246, 0.3243, 0.2884], ["O", 0.1177, 0.6068, 0.4419], ["B", 0.6914, 0.1447, 0.2493], ["Sr", 0.4805, 0.4576, 0.5637], ["O", 0.7654, 0.7524, 0.2347], ["B", 0.4786, 0.4255, 0.9855], ["B", 0.0718, 0.3507, 0.0394], ["Sr", 0.5317, 0.7814, 0.5987], ["Sr", 0.8116, 0.2657, 0.5555], ["Sr", 0.5471, 0.9117, 0.8426], ["O", 0.1361, 0.829, 0.3623], ["Sr", 0.5869, 0.8332, 0.2945], ["O", 0.9046, 0.7964, 0.0359], ["Sr", 0.8044, 0.9699, 0.669], ["Sr", 0.7654, 0.9111, 0.1165], ["Sr", 0.014, 0.2405, 0.8165], ["O", 0.0346, 0.7772, 0.8296], ["Sr", 0.453, 0.5152, 0.2041], ["B", 0.6076, 0.0045, 0.5342], ["B", 0.5551, 0.1579, 0.9415], ["O", 0.9474, 0.973, 0.2255], ["Sr", 0.2882, 0.7034, 0.3674], ["O", 0.7045, 0.0729, 0.509], ["N", 0.3116, 0.6339, 0.8132], ["N", 0.5656, 0.4876, 0.0257], ["Sr", 0.4783, 0.0344, 0.1559], ["N", 0.3768, 0.2012, 0.6955], ["B", 0.3043, 0.64, 0.7002], ["N", 0.7686, 0.9895, 0.8573], ["O", 0.8809, 0.5753, 0.9511], ["B", 0.0015, 0.7445, 0.7335], ["B", 0.3184, 0.8287, 0.7207], ["Sr", 0.745, 0.6192, 0.0837], ["Sr", 0.8649, 0.047, 0.3695], ["B", 0.4914, 0.2579, 0.2218], ["B", 0.0383, 0.0253, 0.6073], ["N", 0.3244, 0.3356, 0.4662], ["O", 0.7724, 0.5829, 0.8], ["Sr", 0.6819, 0.3243, 0.0948], ["B", 0.8673, 0.397, 0.7268], ["B", 0.168, 0.9978, 0.0598], ["O", 0.9091, 0.4498, 0.8183], ["O", 0.8777, 0.4454, 0.6371], ["Sr", 0.0897, 0.4883, 0.5868], ["O", 0.9233, 0.6575, 0.4588], ["N", 0.3346, 0.9177, 0.7745], ["O", 0.9993, 0.0792, 0.6923], ["N", 0.3129, 0.7452, 0.6519], ["N", 0.9968, 0.3056, 0.4516], ["O", 0.0356, 0.6532, 0.6877], ["N", 0.1029, 0.7176, 0.0593], ["O", 0.1544, 0.0026, 0.6053], ["O", 0.0879, 0.0042, 0.9935], ["Sr", 0.5249, 0.2007, 0.4352], ["Sr", 0.1275, 0.9628, 0.8124], ["N", 0.5313, 0.8494, 0.108], ["Sr", 0.2895, 0.205, 0.0153], ["Sr", 0.9806, 0.7918, 0.2447], ["Sr", 0.9783, 0.1399, 0.1337], ["O", 0.6792, 0.0318, 0.252], ["O", 0.0737, 0.1682, 0.3237], ["Sr", 0.0744, 0.8014, 0.532], ["Sr", 0.1128, 0.5469, 0.1541], ["O", 0.8228, 0.2919, 0.7361], ["O", 0.3613, 0.0556, 0.4282], ["O", 0.6491, 0.7574, 0.9805], ["O", 0.2953, 0.6254, 0.2029], ["O", 0.621, 0.2394, 0.9197], ["Sr", 0.0904, 0.5974, 0.886], ["O", 0.9628, 0.9912, 0.5301], ["Sr", 0.9012, 0.3813, 0.2781], ["Sr", 0.8134, 0.7841, 0.862], ["B", 0.3684, 0.6972, 0.8847], ["B", 0.0061, 0.7598, 0.0376], ["O", 0.0834, 0.249, 0.9981], ["N", 0.5035, 0.6457, 0.3477], ["Sr", 0.7591, 0.6042, 0.3417], ["N", 0.6257, 0.6256, 0.5146], ["B", 0.8488, 0.5359, 0.859], ["O", 0.4624, 0.248, 0.1208], ["B", 0.7877, 0.0515, 0.9375], ["B", 0.4284, 0.9708, 0.4], ["Sr", 0.5922, 0.2907, 0.7342], ["B", 0.3636, 0.3324, 0.374], ["N", 0.4372, 0.745, 0.9542], ["O", 0.1289, 0.3408, 0.701], ["O", 0.7446, 0.4712, 0.2067], ["O", 0.8042, 0.1972, 0.2462], ["B", 0.0417, 0.2396, 0.3875], ["Sr", 0.3077, 0.4166, 0.7847], ["O", 0.8021, 0.1023, 0.0235], ["Sr", 0.3104, 0.7911, 0.1111], ["Sr", 0.1882, 0.2272, 0.572], ["Sr", 0.3708, 0.0169, 0.6108]]}, "run_times": ["r²SCAN and HSE06 on the channel's crystal in our DFT code (8 atoms): 64 s on 16 vCPUs (AMD EPYC).", "melt, quench and vibrations of the glass with PET-MAD, 6 runs (117 atoms): 957 to 3,078 s each on 4 vCPUs (AMD EPYC, Intel Xeon).", "r²SCAN relaxation of the glass in our DFT code, 6 runs (117 atoms): 251 to 1,300 s each on 16 vCPUs (AMD EPYC, Intel Xeon).", "levels of the glass in our DFT code, once with HSE06 and twice with dielectric-dependent PBE0, 6 runs (117 atoms): 230 to 487 s each on 16 vCPUs (AMD EPYC, Intel Xeon).", "melt and quench of the insulator on the channel with PET-MAD, 10 runs (272 atoms): 615 to 1,948 s each on 16 vCPUs (AMD EPYC, Intel Xeon).", "r²SCAN relaxation of the stack in our DFT code, 10 runs (272 atoms): 519 to 1,166 s each on 16 vCPUs (AMD EPYC, Intel Xeon)."]}